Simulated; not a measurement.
{"formula": "Rb3Sc2InS6", "space_group": "C2/m", "property": "effective masses", "method": {"name": "r²SCAN+rVV10 without spin–orbit coupling or phonons, as the bare bands' conductivity masses, averaged over each edge's carriers at 300 K", "program": "The DFT code and BoltzTraP2 26.3.1", "known_error": "In our tests against HSE06 with spin–orbit coupling, r²SCAN's mean masses were 8% off for the electrons of 12 semiconductors and 13% off for the holes of nine, which were mostly too light."}, "notes": ["A carrier's mass is the harmonic mean over directions.", "The distance to the next band is the least at one k-point, among the states within 0.1 eV of the edge.", "Spin–orbit coupling on its heavy atoms can change the masses markedly.", "Values are capped at 50 mₑ. A heavier mass is only rough, and the interpolation's noise can make it far too light.", "Coordinates of k are in the reciprocal axes of the conventional cell.", "The remaining notes are on the crystal's structure and ground state.", "The gap in r²SCAN+rVV10 is typically 20 to 30% too narrow, by our tests."], "structure": {"cell": {"a": 6.686, "b": 11.58, "c": 7.88, "beta": 106.42}, "sites": [["Rb", "2a", 0, 0, 0], ["Rb", "4g", 0, 0.3346, 0], ["Sc", "4h", 0, 0.1668, 0.5], ["In", "2d", 0, 0.5, 0.5], ["S", "4i", 0.2241, 0, 0.6855], ["S", "8j", 0.231, 0.3311, 0.6861]], "relaxed_in": "r²SCAN+rVV10", "starting_structure": "a calculated one from the Alexandria database"}, "values": {"electron_mass_mₑ": 0.88, "electron_masses_by_direction_mₑ": {"along a": 0.59, "along b": 0.59, "normal to the ab plane": "over 50"}, "electron_density_of_states_mass_mₑ": 3.2, "effective_density_of_conduction_states_at_300_K_per_cm3": 1.4e+20, "conduction_bottom_at": "near k = (0.67, 0, −0.07)", "distance_to_the_next_conduction_band_eV": 0.62, "hole_mass_mₑ": 1.5, "hole_masses_by_direction_mₑ": {"along a": 1.1, "along b": 1.1, "normal to the ab plane": 6.0}, "hole_density_of_states_mass_mₑ": 2.6, "effective_density_of_valence_states_at_300_K_per_cm3": 1.1e+20, "valence_top_at": "Γ", "distance_to_the_next_valence_band_eV": 0.0}, "ground_state": {"method": "r²SCAN+rVV10", "program": "dft", "energy_above_hull_meV_per_atom": 35, "magnetic_order": "none"}, "notes_on_the_results": {"notes": ["Electrons, whose edge lies at a point near k = (0.67, 0, −0.07): 0.59 mₑ along a, 0.59 along b and 92 normal to the ab plane, with a harmonic mean of 0.88. Their density-of-states mass, with all bands and valleys, is 3.20 mₑ. At the edge's own wavevector, the next band lies 0.87 eV higher. Among the states within 0.1 eV of the edge, that vertical distance falls to about 0.62 eV.", "Two bands meet at the valence top, to within 5 meV."]}, "run_times": {"this_property": ["r²SCAN+rVV10 single point with band energies, 6 runs (12 atoms, 32 k-points): from 8 s (bands at 55 k-points) to 66 s (bands at 300 k-points) on 16 vCPUs (Intel Xeon), summing to 2.0 min.", "r²SCAN+rVV10 single point with band energies (12 atoms, 32 k-points, bands at 1 k-point): 12 s on 4 vCPUs (Intel Xeon).", "BoltzTraP2, band interpolation and Boltzmann transport (12 atoms, 5 bands, 623 irreducible k-points): 23 s on 4 vCPUs (AMD EPYC).", "Together these used 35 vCPU-minutes."]}}